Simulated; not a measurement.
{"series": "Loss of hmds from Te(hmds)Z as a radical, in the gas", "what_changes": "the ligand Z, which stays", "about": "These values are gathered from the members' own records, and the series may have further members that aren't given here. A pair of members is compared in the methods that have both. The methods disagree on it if two put it in opposite orders, each by more than any stated margin, and it's otherwise too close to tell if one is within that margin. Signs are counted likewise. A percentage is null where the mean size is within the margin. Agreement between methods doesn't show that they're right.", "quantities": [{"quantity": "the reaction's enthalpy at 298 K, in kJ/mol", "methods_and_checks": ["Single points, in Gaussian bases, on PBE0-D3(BJ) structures, with shared vibrational and spin–orbit terms. CCSD(T) is in a triple-zeta basis, with MP2's correction to quadruple zeta. A member may never have been made. The check that follows covers only the members that are marked as within it. On 36 measured main-group bond enthalpies (nearly all to H, halogens or alkyls, and none of them to Ga or In), ωB97M-V is off by a mean of 10 kJ/mol (3.1%), and passes the marks that were set beforehand."], "members": [{"member": "TeH(hmds) (Z = H)", "note": "TeH has a degenerate ground state, whose spin–orbit lowering (about 22 kJ/mol to first order) is treated only roughly, and may be missed in part or wholly. Every method shares that error.", "ωB97M-V": 224.8, "PBE0-D3(BJ)": 223.0, "r²SCAN-D4": 203.7, "ωB97M(2)": 237.6, "CCSD(T)": 234.5}, {"member": "TeMe(hmds) (Z = Me)", "note": "TeMe has a degenerate ground state, whose spin–orbit lowering (about 22 kJ/mol to first order) is treated only roughly, and may be missed in part or wholly. Every method shares that error.", "ωB97M-V": 236.4, "PBE0-D3(BJ)": 233.4, "r²SCAN-D4": 214.8, "ωB97M(2)": 250.1, "CCSD(T)": 247.6}, {"member": "TeCl(hmds) (Z = Cl)", "note": "TeCl has a degenerate ground state, whose spin–orbit lowering (about 22 kJ/mol to first order) is treated only roughly, and may be missed in part or wholly. Every method shares that error.", "ωB97M-V": 253.2, "PBE0-D3(BJ)": 252.1, "r²SCAN-D4": 235.0, "ωB97M(2)": 267.9, "CCSD(T)": 264.3}, {"member": "Te(hmds)2 (Z = hmds, bis(trimethylsilyl)amido)", "ωB97M-V": 241.5, "PBE0-D3(BJ)": 234.9, "r²SCAN-D4": 212.5, "ωB97M(2)": 248.1}], "agreement": {"margin": 4.0, "all methods": {"on_each_member's_sign": {"agree": 4, "disagree": 0}, "on_each_pair's_order": {"agree": 5, "disagree": 0, "too_close_to_tell": 1}}, "PBE0-D3(BJ) against ωB97M-V": {"on_each_member's_sign": {"agree": 4, "disagree": 0}, "on_each_pair's_order": {"agree": 5, "disagree": 0, "too_close_to_tell": 1}, "mean_difference": -3.12, "mean_absolute_difference_as_percent_of_the_mean_size": 1.3, "mean_absolute_difference_in_changes_between_members_as_percent_of_their_mean_size": 19.6}, "r²SCAN-D4 against ωB97M-V": {"on_each_member's_sign": {"agree": 4, "disagree": 0}, "on_each_pair's_order": {"agree": 5, "disagree": 0, "too_close_to_tell": 1}, "mean_difference": -22.5, "mean_absolute_difference_as_percent_of_the_mean_size": 9.4, "mean_absolute_difference_in_changes_between_members_as_percent_of_their_mean_size": 36.4}, "ωB97M(2) against ωB97M-V": {"on_each_member's_sign": {"agree": 4, "disagree": 0}, "on_each_pair's_order": {"agree": 5, "disagree": 0, "too_close_to_tell": 1}, "mean_difference": 11.9, "mean_absolute_difference_as_percent_of_the_mean_size": 5.0, "mean_absolute_difference_in_changes_between_members_as_percent_of_their_mean_size": 27.9}, "CCSD(T) against ωB97M-V": {"on_each_member's_sign": {"agree": 3, "disagree": 0}, "on_each_pair's_order": {"agree": 3, "disagree": 0}, "mean_difference": 10.7, "mean_absolute_difference_as_percent_of_the_mean_size": 4.5, "mean_absolute_difference_in_changes_between_members_as_percent_of_their_mean_size": 5.3}}}, {"quantity": "the length of the bond that breaks, in Å", "methods_and_checks": ["Relaxed in PBE0-D3(BJ), in the DFT code. On 33 measured gas-phase bond lengths, PBE0-D3(BJ) is off by a mean of 0.009 Å (0.5%), and passes the marks that were set beforehand."], "members": [{"member": "TeH(hmds) (Z = H)", "PBE0-D3(BJ)": 2.028}, {"member": "TeMe(hmds) (Z = Me)", "PBE0-D3(BJ)": 2.042}, {"member": "TeCl(hmds) (Z = Cl)", "PBE0-D3(BJ)": 1.989}, {"member": "Te(hmds)2 (Z = hmds, bis(trimethylsilyl)amido)", "PBE0-D3(BJ)": 2.032}]}]}